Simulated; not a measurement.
{"formula": "BaMn2Sb2", "space_group": "I4/mmm", "property": "dielectric response", "method": {"name": "r²SCAN+rVV10 finite displacements for the vibrations and the Born charges, by forces and Berry phases, and HSE06 perturbation theory for the electronic permittivity, at 0 K, in its magnetic order", "program": "dft", "known_error": "In our tests of this method on magnetic insulators in which HSE06 gave a value, most of them with a U, the electronic permittivity was typically 5% from the measured one (12 crystals, whose mean errors reached 10%), and the static one typically 7% (15, many measured at room temperature, whose mean errors reached 21%)."}, "notes": ["Perturbation theory here doesn't take r²SCAN with spin, so the electronic permittivity is HSE06's, on the same structure.", "The indices and the reflectance, at normal incidence, hold well below the gap and above the vibrations, and the polarisability is by Clausius and Mossotti's relation. A single permittivity is a mean over directions, and the single index and the reflectance follow from the mean electronic permittivity. The principal indices are listed lowest first, and the birefringence is their spread.", "Tensors have x along a and y in the plane of a and b, and a Born tensor is that of the atom at its site's listed position, with a row for each direction of the field.", "The listed frequencies are harmonic, at Γ and transverse, with each degenerate set given once. Stability away from Γ wasn't calculated.", "The values leave out spin–orbit coupling.", "The remaining notes are on the crystal's structure and ground state.", "Without a U, the gap in r²SCAN+rVV10 of a compound with moments on an open d shell can be several times too narrow.", "r²SCAN+rVV10 can choose the wrong magnetic order, or give one to a crystal that really has none."], "caution": "Some of these results are doubtful; see the notes after them.", "values": {"static_permittivity": 20.6, "electronic_permittivity": 11.5, "ionic_permittivity": 9.05, "refractive_index": 3.4, "principal_refractive_indices": [3.361, 3.361, 3.47], "birefringence": 0.11, "reflectance_below_the_gap": 0.297, "electronic_polarisability_Å3_per_formula_unit": 25.6, "static_permittivity_tensor": [[19.6, 0, 0], [0, 19.6, 0], [0, 0, 22.5]], "electronic_permittivity_tensor": [[11.3, 0, 0], [0, 11.3, 0], [0, 0, 12.0]], "born_charges_e": [{"site": "Ba", "mean": 3.39, "tensor": [[3.11, 0, 0], [0, 3.11, 0], [0, 0, 3.96]]}, {"site": "Mn", "mean": 1.07, "tensor": [[1.42, 0, 0], [0, 1.42, 0], [0, 0, 0.37]]}, {"site": "Sb", "mean": -2.76, "tensor": [[-2.97, 0, 0], [0, -2.97, 0], [0, 0, -2.35]]}], "infrared_active_frequencies_cm-1": [69, 77, 183, 209], "permittivity_that_each_adds": [4.1, 3.39, 1.45, 0.11], "other_optical_frequencies_cm-1": [80, 136, 156, 189], "highest_polar_longitudinal_frequency_cm-1": 212}, "structure": {"cell": {"a": 4.396, "c": 14.269}, "sites": [["Ba", "2a", 0, 0, 0], ["Mn", "4d", 0, 0.5, 0.25], ["Sb", "4e", 0, 0, 0.3643]], "relaxed_in": "r²SCAN+rVV10", "starting_structure": "a calculated one from the Materials Project"}, "ground_state": {"method": "r²SCAN+rVV10", "program": "dft", "energy_above_hull_meV_per_atom": 0, "magnetic_order": "antiferromagnetic"}, "notes_on_the_results": {"notes": ["Of the 9.05 that the ions add to the mean permittivity, 4.10 comes from the vibration at 69 cm⁻¹ (kinetic energy 72% Ba, 17% Sb and 12% Mn), 3.39 from that at 77 cm⁻¹ (72% Ba and 23% Sb) and 1.45 from that at 183 cm⁻¹ (66% Mn and 34% Sb). The polar vibrations' mean frequency, weighted by what each adds and taken over inverse squares, is 79 cm⁻¹.", "The lowest optical vibration's kinetic energy is 72% Ba, 17% Sb and 12% Mn, and the highest one's 72% Mn and 28% Sb.", "Where the gap without exact exchange is narrow or closed, as it is here, HSE06's electronic permittivity can be far off.", "Whether it has a gap depends on its magnetic state, since it is a metal in at least one other that was tried.", "The structure's symmetry forbids piezoelectricity.", "For comparison, the crystal was relaxed again and calculated wholly in PBEsol, with a U of 3.9 eV on Mn, without dispersion forces. Its volume there is 2.2% larger. That gives a mean electronic permittivity of 14.53 and a static one of 27.1, with the lowest vibration at 62 cm⁻¹. That relaxation, and any run in PBEsol with phonons or Berry phases, count in this record's times, but not in its values."]}, "run_times": {"this_property": ["r²SCAN+rVV10 finite-difference Γ-point phonons with their ground state (5 atoms, 288 k-points, spin-polarised): 3.0 min on 16 vCPUs (AMD EPYC).", "r²SCAN+rVV10 single point with Berry-phase polarisation (5 atoms, 9×9×9 k-mesh, spin-polarised): 1.8 min on 4 vCPUs (AMD EPYC).", "r²SCAN+rVV10 single point with Berry-phase polarisation, 7 runs (5 atoms, 9×9×9 k-mesh, spin-polarised): 50 s to 2.2 min each on 16 vCPUs (AMD EPYC), summing to 8.3 min.", "HSE06 single point (5 atoms, 75 k-points, spin-polarised): 30 s on 16 vCPUs (AMD EPYC).", "HSE06 DFPT permittivity and Born charges with their ground state (5 atoms, 75 k-points, 144-point k-mesh for the field's response in a reduced basis, 3×3×3 k-mesh for the exact exchange in that response, spin-polarised): 22 min on 32 vCPUs (Intel Xeon).", "PBEsol+U single point, 5 runs (5 atoms, spin-polarised): from 7 s (36 k-points, light settings) to 16 s (288 k-points) on 4 vCPUs (AMD EPYC), summing to 47 s.", "PBEsol+U search for the lowest filling of the orbitals, 2 runs (5 atoms, 25 k-points, spin-polarised, light settings): 4 to 6 s each on 4 vCPUs (AMD EPYC).", "PBEsol+U relaxation (5 atoms, 147 k-points, spin-polarised, 6 steps): 24 s on 4 vCPUs (AMD EPYC).", "PBEsol+U single point with band energies, 3 runs (5 atoms, 288 k-points, spin-polarised): from 14 s (bands at 10 k-points) to 30 s (bands at 87 k-points) on 4 vCPUs (AMD EPYC), summing to 61 s.", "PBEsol+U DFPT Γ-point phonons, permittivity and Born charges with their ground state (5 atoms, 288 k-points, 1,568-point k-mesh for the field's response in a reduced basis, 4,000-point k-mesh for the sum of the electric susceptibility, spin-polarised): 5.7 min on 16 vCPUs (AMD EPYC).", "Together these used 16 vCPU-hours."]}}